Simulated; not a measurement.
{"material": "amorphous Ge₄₀Si₂₈Se₃₂", "family": "selector and phase-change alloys", "design": {"base": "Se", "second": "Si", "second_percent": 28, "third": "Ge", "third_percent": 40, "fourth": null, "fourth_percent": 0}, "nominal_atomic_percent": {"Ge": 40.0, "Se": 32.0, "Si": 28.0}, "method": "One cell of this glass, which learned potentials quenched from the melt and DFT then relaxed. One cell's values scatter about the glass's. The melts were cooled under a load, which was chosen to bring six trial glasses near their measured densities. So fast a quench leaves more disorder than a real glass has, and the composition may really crystallise or unmix. VASP then calculated the cells in r²SCAN+rVV10 at one k-point, without spin. A cell counts as relaxed if no force is over 0.15 eV/Å. A learned potential proposes how the ions follow a strain or a field, and directions in which it slides are pinned. That can leave one cell's modulus a fifth too high. The moduli are Voigt's averages, an upper bound. Neighbours are counted within 0.4 Å of the sum of their covalent radii but not across four-membered rings, and their means are over the atoms. The mean bond length averages each kind of bond's median. The formation energy is from the elements' crystals and molecules, whose runs had their own cutoff and k-meshes, with no correction. The electrons' responses are plain r²SCAN's. The spectrum is of independent electrons on a finer mesh, with the empty bands raised by HSE06's shift. Tauc's line is fitted where α is 100,000 to 400,000 per cm. The index is at 1550 nm, from that spectrum alone. The index leaves out the defects' absorption, below the Tauc gap or under 0.25 eV in r²SCAN. A nearly gapless cell's index can be a fifth from the others'.", "check_against_measurements": {"summary": "Against measurements on chalcogenide films and glasses, this method's mean error, and its root-mean-square error in a change, were: density 3% low and 4% (32 cases, and 1 with no value); Young's modulus 14% low and 20% (32 cases); index 7% high and 11% (18 cases); dielectric constant κ 4% high and 24% (8 cases, and 2 with no value); Tauc gap 22% low and 29% (27 cases). Over amorphous materials of all sorts, they were 1% high and 2% for 50 bond lengths, and 1% high and 13% for 53 coordination numbers. Between like materials the Tauc gap did no better than predicting no change. There were too few cases to judge dielectric constant κ. No formation energy or thermal conductivity was compared.", "properties": {"density": {"bar": "met", "least_change_taken_as_resolved": "10%"}, "Young's modulus": {"bar": "missed, with an error in a change of 20%, against a bar of 13% and 44% for predicting no change", "least_change_taken_as_resolved": "22%"}, "refractive index": {"bar": "missed, with an error in a change of 11%, against a bar of 3.5% and 22% for predicting no change", "least_change_taken_as_resolved": "13%"}, "mean bond length": {"bar": "missed, with an error in a change of 2.7% among films, against a bar of 2% and 22% for predicting no change", "least_change_taken_as_resolved": "4%"}, "mean coordination number": {"bar": "missed, with an error in a change of 13% (15% among films), against a bar of 10% and 69% for predicting no change", "least_change_taken_as_resolved": "17%"}}, "failed": {"Tauc gap, between like materials": "an error in a change of 29%, against a bar of 9% and 24% for predicting no change"}}, "atoms_in_the_cell": {"Ge": 40, "Se": 32, "Si": 28}, "density_g_per_cm3": 4.288, "youngs_modulus_gpa": 61.79, "mean_coordination": 3.38, "mean_bond_length_angstrom": 2.412, "formation_energy_ev_per_atom": -0.037, "static_dielectric_constant": 15.15, "refractive_index": 3.601, "tauc_gap_ev": 0.925, "bulk_modulus_gpa": 42.167, "shear_modulus_gpa": 24.603, "electronic_dielectric_constant": 11.467, "hse06_gap_between_levels_at_gamma_ev": 0.994, "failures": [], "structure_from_the_learned_potential": {"cubic_cell_side_angstrom": 13.442, "positions_angstrom": {"Ge": [[11.532, 9.799, 7.183], [2.526, 3.033, 4.013], [4.839, 3.603, 13.14], [5.112, 10.846, 5.163], [0.533, 6.172, 2.69], [1.445, 2.45, 7.487], [3.545, 12.24, 7.957], [3.076, 11.464, 11.76], [11.962, 6.235, 1.333], [2.054, 6.377, 6.061], [7.319, 1.746, 2.703], [7.723, 1.955, 11.904], [13.001, 4.179, 7.962], [2.587, 0.462, 11.28], [9.963, 5.139, 2.389], [13.187, 10.444, 10.281], [10.93, 9.424, 4.826], [11.076, 7.907, 8.738], [2.427, 2.665, 12.452], [9.507, 5.812, 4.733], [8.692, 8.22, 5.205], [6.764, 10.221, 9.703], [4.268, 10.585, 9.731], [1.611, 7.73, 8.075], [3.456, 8.201, 9.719], [13.39, 11.472, 2.087], [7.811, 12.613, 2.721], [11.598, 12.413, 10.225], [4.797, 9.972, 1.772], [13.154, 6.39, 9.053], [0.448, 9.958, 7.837], [10.905, 11.993, 7.957], [1.177, 1.006, 3.833], [2.108, 12.417, 2.975], [11.703, 5.045, 5.857], [9.528, 2.74, 2.072], [3.925, 5.223, 1.323], [2.88, 0.966, 8.931], [3.046, 9.049, 3.285], [0.539, 3.209, 0.517]], "Se": [[7.877, 8.743, 2.942], [6.762, 11.941, 13.027], [6.192, 1.727, 0.444], [8.801, 6.992, 8.472], [10.404, 1.942, 7.273], [5.194, 6.069, 3.533], [2.026, 4.195, 10.571], [13.027, 13.111, 0.382], [4.733, 1.366, 10.424], [5.318, 8.347, 0.121], [5.183, 8.657, 6.319], [5.321, 12.815, 6.469], [7.984, 3.929, 5.242], [5.384, 6.694, 9.678], [9.803, 11.744, 1.705], [7.733, 10.309, 7.52], [13.223, 8.804, 4.483], [9.805, 3.941, 9.986], [3.629, 0.032, 1.425], [8.539, 13.28, 5.214], [12.566, 1.199, 10.447], [4.874, 4.235, 6.921], [7.849, 5.742, 1.382], [11.462, 8.54, 0.851], [7.678, 0.259, 9.18], [9.998, 2.269, 13.162], [9.844, 12.107, 11.86], [4.858, 2.409, 3.728], [6.799, 4.342, 11.536], [8.375, 7.783, 12.045], [11.367, 8.954, 10.843], [12.56, 3.39, 4.301]], "Si": [[13.415, 6.575, 4.929], [8.624, 12.381, 7.543], [5.748, 4.175, 4.849], [3.848, 7.487, 4.876], [11.848, 0.249, 6.637], [8.43, 5.582, 12.66], [2.782, 10.934, 4.661], [2.692, 4.052, 6.209], [1.643, 11.706, 6.61], [13.155, 1.388, 1.866], [0.679, 0.494, 6.16], [10.822, 13.365, 4.615], [7.792, 12.065, 10.843], [2.12, 7.71, 11.693], [0.136, 9.489, 0.759], [1.868, 4.34, 2.143], [11.517, 2.709, 9.097], [11.272, 11.418, 3.433], [0.6, 5.919, 11.242], [1.648, 8.032, 1.744], [10.406, 4.335, 12.152], [12.598, 4.935, 12.869], [1.214, 9.883, 12.099], [4.491, 11.727, 0.199], [7.327, 7.89, 10.008], [3.29, 7.285, 0.237], [6.589, 10.561, 3.248], [11.313, 1.756, 3.231]]}}, "structure_relaxed_by_dft": {"cubic_cell_side_angstrom": 13.404, "positions_angstrom": {"Ge": [[11.476, 9.698, 7.098], [2.586, 3.152, 3.932], [4.672, 3.734, 13.204], [5.092, 10.945, 5.145], [0.555, 6.104, 2.599], [1.39, 2.414, 7.427], [3.466, 12.222, 7.906], [3.013, 11.411, 11.77], [11.904, 6.235, 1.301], [2.164, 6.307, 6.078], [7.295, 1.745, 2.733], [7.545, 1.903, 11.887], [12.921, 4.109, 7.935], [2.498, 0.422, 11.284], [9.91, 5.192, 2.384], [13.132, 10.391, 10.194], [10.956, 9.268, 4.727], [10.998, 7.832, 8.672], [2.418, 2.663, 12.341], [9.487, 5.746, 4.783], [8.672, 8.152, 5.204], [6.652, 10.204, 9.67], [4.149, 10.568, 9.701], [1.6, 7.695, 8.024], [3.366, 8.174, 9.696], [13.385, 11.464, 2.09], [7.807, 12.565, 2.63], [11.521, 12.338, 10.142], [4.796, 9.947, 1.753], [13.1, 6.339, 8.962], [0.432, 9.903, 7.734], [10.879, 11.92, 7.857], [1.272, 1.066, 3.757], [2.145, 12.402, 2.902], [11.758, 5.023, 5.797], [9.472, 2.812, 2.053], [4.221, 5.419, 1.496], [2.728, 0.92, 8.935], [3.111, 8.935, 3.301], [0.557, 3.221, 0.461]], "Se": [[7.855, 8.729, 2.908], [6.744, 12.072, 12.976], [6.086, 1.836, 0.493], [8.701, 6.938, 8.394], [10.369, 1.903, 7.203], [5.891, 6.329, 4.393], [2.09, 4.277, 10.532], [13.004, 13.086, 0.359], [4.669, 1.239, 10.321], [5.188, 8.471, 13.312], [4.828, 8.971, 6.583], [5.225, 12.95, 6.439], [8.118, 3.744, 5.38], [5.29, 6.683, 9.523], [9.837, 11.655, 1.672], [7.667, 10.291, 7.467], [13.348, 8.774, 4.582], [9.677, 3.879, 9.938], [3.701, 0.117, 1.45], [8.537, 13.211, 5.139], [12.482, 1.17, 10.415], [4.851, 3.782, 7.151], [7.714, 5.693, 1.416], [11.413, 8.587, 0.909], [7.772, 0.285, 9.151], [9.874, 2.199, 13.104], [9.785, 11.923, 11.776], [4.939, 2.654, 3.713], [6.624, 4.288, 11.49], [8.274, 7.731, 11.99], [11.355, 8.818, 10.8], [12.565, 3.289, 4.312]], "Si": [[0.111, 6.513, 4.863], [8.596, 12.338, 7.458], [5.88, 4.19, 5.163], [4.004, 7.501, 5.02], [11.835, 0.241, 6.553], [8.277, 5.52, 12.643], [2.798, 10.907, 4.567], [2.754, 3.963, 6.229], [1.628, 11.647, 6.5], [13.159, 1.411, 1.838], [0.687, 0.474, 6.044], [10.813, 13.287, 4.534], [7.733, 12.02, 10.795], [2.044, 7.685, 11.662], [0.148, 9.483, 0.792], [2.046, 4.417, 1.97], [11.408, 2.664, 9.078], [11.272, 11.316, 3.406], [0.528, 5.908, 11.184], [1.687, 7.993, 1.712], [10.282, 4.266, 12.113], [12.499, 4.896, 12.788], [1.148, 9.862, 12.063], [4.471, 11.728, 0.217], [7.242, 7.851, 9.94], [3.269, 7.184, 0.171], [6.576, 10.544, 3.237], [11.271, 1.745, 3.165]]}}, "run_times": ["melt and quench on a learned NEP in LAMMPS, and an anneal on PET-MAD-S 1.6, 6 runs (100 atoms): 973 to 1,011 s each on 4 vCPUs (Intel Xeon).", "r²SCAN+rVV10 relaxation in VASP, 6 runs (100 atoms): 304 to 685 s each on 16 vCPUs (AMD EPYC, Intel Xeon).", "r²SCAN response to a field in VASP, 4 runs (100 atoms): 1,346 to 2,437 s each on 16 vCPUs (AMD EPYC, Intel Xeon).", "r²SCAN+rVV10 force constants in VASP, 4 runs (100 atoms): 460 to 1,010 s each on 16 vCPUs (AMD EPYC, Intel Xeon).", "r²SCAN+rVV10 elastic constants in VASP, 6 runs (100 atoms): 604 to 1,267 s each on 16 vCPUs (AMD EPYC).", "HSE06 levels in VASP, 4 runs (100 atoms): 100 to 171 s each on 16 vCPUs (AMD EPYC, Intel Xeon).", "r²SCAN optical spectrum in VASP, 4 runs (100 atoms): 321 to 481 s each on 16 vCPUs (AMD EPYC, Intel Xeon)."]}